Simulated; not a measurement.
{"formula": "Sr2LaF8", "space_group": "Immm", "property": "orbital make-up of the electronic states", "method": {"name": "r²SCAN, with Löwdin's projections of the states", "program": "our DFT code", "known_error": "In our tests on 61 crystals, our DFT code and VASP agreed within 0.05 eV on a centre and 1 point on a share nine times in ten, but another choice of orbitals often changes a share by 10 to 60% of itself, and typically moves a centre by 0.1 eV, or by 0.3 for an early metal's d and 0.7 for a metal's p."}, "notes": ["Our DFT code projects the states on free atoms' orbitals, made orthogonal by Löwdin's method, and our own script averages over energy, so counts and shares are approximate.", "A shell's centre is the mean energy of the middle 80% of its filled states, over all its element's atoms, and its marks are the means around their 10% and 90% points. Its count includes its share of the bonds, so a formally empty shell has one too.", "What a shell has below the lowest energy that is counted, as in the 2s bands of N, O and F, is left out, so its count can be short.", "Energies are from the valence-band top, and states are counted down to −12 eV. A shell may have gaps between its marks, so its centre is a mean and needn't be a level. Weight in a distant band can pull a mark far out, and the centre too.", "The shares of the highest filled and the lowest empty state are means over any states that are degenerate with them. Those within 0.3 eV can differ, since a flatter band nearby can outweigh that state.", "The rest of the states lies in shells that aren't named, such as most elements' outer s, or in no orbital, as between the atoms. Most metals' empty p shells aren't projected on, so their neighbours' counts and shares take in part of that weight.", "The empty d shell of Sr is projected on for the shares, and not for the counts.", "The d shells of Sr and La are wide enough to take in part of the neighbours' states, so their weight in the filled states can be too high.", "The f shell of La is empty in the free atom, so its count is mixed in from other states, and its weight in the filled states depends much on the projection.", "The remaining notes are on the crystal's structure and ground state.", "Where the moments lie on non-metals, the gap in r²SCAN can be far narrower than a hybrid functional's.", "r²SCAN can choose the wrong magnetic order, or give one to a crystal that really has none."], "caution": "The crystal's structure or ground state is in some doubt; see the notes after the results.", "values": {"filled_shells": {"La 5d": {"electrons_per_atom": 0.9, "centre_eV": -2.15, "lower_mark_eV": -3.0, "upper_mark_eV": -1.0}, "La 4f": {"electrons_per_atom": 0.2, "centre_eV": -1.28, "lower_mark_eV": -2.5, "upper_mark_eV": -0.5}, "F 2p": {"electrons_per_atom": 5.6, "centre_eV": -1.47, "lower_mark_eV": -2.8, "upper_mark_eV": -0.4}}, "shares_within_0.3_eV_of_the_valence_band_top_percent": {"F 2p": 98, "Sr 4d": 1, "the rest": 1}, "shares_within_0.3_eV_of_the_conduction_band_bottom_percent": {"F 2p": 98, "La 5d": 1, "the rest": 1}, "shares_of_the_highest_filled_state_percent": {"F 2p": 99, "the rest": 1}, "shares_of_the_lowest_empty_state_percent": {"F 2p": 97, "La 5d": 1, "the rest": 2}, "other_spins_edge_below_the_valence_band_top_eV": 0.1, "other_spins_edge_above_the_conduction_band_bottom_eV": 5.61, "top_and_bottom_have_opposite_spins": false}, "structure": {"cell": {"a": 4.076, "b": 6.133, "c": 12.227}, "sites": [["Sr", "4i", 0, 0, 0.3119], ["La", "2a", 0, 0, 0], ["F", "4h", 0, 0.164, 0.5], ["F", "4j", 0.5, 0, 0.1148], ["F", "8l", 0, 0.2655, 0.1575]], "relaxed_in": "r²SCAN", "starting_structure": "a calculated one from the Alexandria database"}, "ground_state": {"method": "r²SCAN", "program": "our DFT code", "energy_above_hull_meV_per_atom": 57, "magnetic_order": "ferromagnetic", "kind_of_order_is_decided_in_this_method": false}, "notes_on_the_results": {"notes": ["The remaining notes are on the crystal's structure and ground state.", "The magnetic order is undecided, since the lowest states are too close to rank with confidence."]}, "run_times": {"this_property": ["Our DFT code, r²SCAN single point with density of states, 2 runs (11 atoms, 7×7×7 k-mesh, 14×14×14 k-mesh for the density of states, spin-polarised): 43 to 47 s each on 16 vCPUs (AMD EPYC).", "Of these, the runs added for the analysis of the shells (methods run: r²SCAN) used 13 vCPU-minutes.", "Of these, the runs added for the analysis of the band edges (methods run: r²SCAN) used 11 vCPU-minutes.", "A calculation may also rest on runs that weren't added for it."]}}